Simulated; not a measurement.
{"formula": "Ca2B8O15", "space_group": "P-1", "property": "orbital make-up of the electronic states", "method": {"name": "r²SCAN, with Löwdin's projections of the states", "program": "our DFT code", "known_error": "In our tests on 61 crystals, our DFT code and VASP agreed within 0.05 eV on a centre and 1 point on a share nine times in ten, but another choice of orbitals often changes a share by 10 to 60% of itself, and typically moves a centre by 0.1 eV, or by 0.3 for an early metal's d and 0.7 for a metal's p."}, "notes": ["Our DFT code projects the states on free atoms' orbitals, made orthogonal by Löwdin's method, and our own script averages over energy, so counts and shares are approximate.", "A shell's centre is the mean energy of the middle 80% of its filled states, over all its element's atoms, and its marks are the means around their 10% and 90% points. Its count includes its share of the bonds, so a formally empty shell has one too.", "What a shell has below the lowest energy that is counted, as in the 2s bands of N, O and F, is left out, so its count can be short.", "Energies are from the valence-band top, and states are counted down to −12 eV. A shell may have gaps between its marks, so its centre is a mean and needn't be a level. Weight in a distant band can pull a mark far out, and the centre too.", "The shares of the highest filled and the lowest empty state are means over any states that are degenerate with them. Those within 0.3 eV can differ, since a flatter band nearby can outweigh that state.", "The rest of the states lies in shells that aren't named, such as most elements' outer s, or in no orbital, as between the atoms. Most metals' empty p shells aren't projected on, so their neighbours' counts and shares take in part of that weight.", "The empty d shell of Ca is projected on for the shares, and not for the counts.", "The d shell of Ca is wide enough to take in part of the neighbours' states, so its weight in the filled states can be too high.", "The remaining notes are on the crystal's structure and ground state.", "Where the moments lie on non-metals, the gap in r²SCAN can be far narrower than a hybrid functional's.", "r²SCAN can choose the wrong magnetic order, or give one to a crystal that really has none."], "caution": "The crystal's structure or ground state is in some doubt; see the notes after the results.", "structure": {"cell": {"a": 6.465, "b": 9.434, "c": 9.769, "alpha": 115.43, "beta": 89.8, "gamma": 100.07}, "sites": [["Ca", "2i", 0.0214, 0.2025, 0.2498], ["Ca", "2i", 0.339, 0.1762, 0.678], ["B", "2i", 0.0324, 0.1585, 0.9298], ["B", "2i", 0.0873, 0.3969, 0.6342], ["B", "2i", 0.2249, 0.828, 0.4719], ["B", "2i", 0.26, 0.9526, 0.2821], ["B", "2i", 0.2597, 0.5402, 0.3411], ["B", "2i", 0.3086, 0.7521, 0.0198], ["B", "2i", 0.4264, 0.5993, 0.76], ["B", "2i", 0.4356, 0.8262, 0.6818], ["O", "2i", -0.0055, 0.7627, 0.4492], ["O", "2i", 0.0407, 0.9301, 0.2292], ["O", "2i", 0.0423, 0.4936, 0.3419], ["O", "2i", 0.1164, 0.7618, 0.968], ["O", "2i", 0.1003, 0.0476, 0.9901], ["O", "2i", 0.2148, 0.2608, 0.9167], ["O", "2i", 0.2813, 0.9565, 0.4307], ["O", "2i", 0.2904, 0.4368, 0.689], ["O", "2i", 0.2914, 0.8972, 0.6378], ["O", "2i", 0.3544, 0.115, 0.2952], ["O", "2i", 0.3404, 0.6981, 0.7023], ["O", "2i", 0.3445, 0.6979, 0.3897], ["O", "2i", 0.3692, 0.8312, 0.1734], ["O", "2i", 0.3583, 0.4152, 0.2879], ["O", "2i", 0.4385, 0.6667, 0.9233]], "relaxed_in": "r²SCAN", "starting_structure": "a calculated one from the Materials Project"}, "values": {"filled_shells": {"B 2p": {"electrons_per_atom": 1.1, "centre_eV": -5.38, "lower_mark_eV": -7.8, "upper_mark_eV": -2.4}, "O 2p": {"electrons_per_atom": 4.9, "centre_eV": -3.24, "lower_mark_eV": -7.4, "upper_mark_eV": -0.7}}, "shares_within_0.3_eV_of_the_valence_band_top_percent": {"O 2p": 96, "Ca 3d": 2, "B 2p": 1, "the rest": 2}, "shares_within_0.3_eV_of_the_conduction_band_bottom_percent": {"O 2p": 92, "Ca 3d": 2, "B 2p": 2, "the rest": 4}, "shares_of_the_highest_filled_state_percent": {"O 2p": 96, "Ca 3d": 2, "B 2p": 1, "the rest": 2}, "shares_of_the_lowest_empty_state_percent": {"O 2p": 92, "B 2p": 2, "Ca 3d": 2, "the rest": 5}, "other_spins_edge_below_the_valence_band_top_eV": 0.11, "other_spins_edge_above_the_conduction_band_bottom_eV": 3.16, "top_and_bottom_have_opposite_spins": false}, "ground_state": {"method": "r²SCAN", "program": "our DFT code", "energy_above_hull_meV_per_atom": 73, "magnetic_order": "ferromagnetic", "kind_of_order_is_decided_in_this_method": false}, "notes_on_the_results": {"notes": ["The remaining notes are on the crystal's structure and ground state.", "The crystal's relaxation moved far from the starting structure.", "The magnetic order is undecided, since the lowest states are too close to rank with confidence.", "The gap depends on the order: in r²SCAN and on the same k-points, another state, with opposed spins and no net moment, has a gap that is 0.08 eV wider."]}, "run_times": {"this_property": ["Our DFT code, r²SCAN single point with density of states, 2 runs (50 atoms, 36 k-points, 441-point k-mesh for the density of states, spin-polarised): 6.6 to 8.0 min each on 16 vCPUs (AMD EPYC).", "Of these, the runs added for the analysis of the shells (methods run: r²SCAN) used 2.1 vCPU-hours.", "Of these, the runs added for the analysis of the band edges (methods run: r²SCAN) used 1.8 vCPU-hours.", "A calculation may also rest on runs that weren't added for it."]}}